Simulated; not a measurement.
{"formula": "ZrTe2S6", "space_group": "C2/m", "property": "spin–orbit splittings at the band edges", "method": {"name": "r²SCAN with spin–orbit coupling", "program": "dft", "known_error": "In our tests on 11 semiconductors with no atom heavier than tellurium, r²SCAN's split-off energies were typically 5% under the measured ones (in Carrier and Wei, arXiv:cond-mat/0403409), while its gaps are usually too narrow, and its spin splittings have had only one test against measurement (Sakano et al., arXiv:1205.3005)."}, "notes": ["The bands, and so the gap, were made self-consistent with spin–orbit coupling, with no atom moved.", "The crystal has an inversion, which with time reversal keeps every level twofold, so no band's spins are split.", "Coordinates of k are in the reciprocal axes of the conventional cell.", "The remaining notes are on the crystal's structure and ground state.", "Without spin–orbit coupling, a narrow gap in r²SCAN+rVV10 of a compound of Sb, Te, Hg or Tl can be too wide as well as too narrow."], "structure": {"cell": {"a": 12.099, "b": 3.748, "c": 10.623, "beta": 113.85}, "sites": [["Zr", "2a", 0, 0, 0], ["Te", "4i", 0.3335, 0, 0.669], ["S", "4i", -0.0046, 0, 0.24], ["S", "4i", 0.336, 0, 0.4157], ["S", "4i", 0.3385, 0, 0.9173]], "relaxed_in": "r²SCAN+rVV10", "starting_structure": "a calculated one from the Alexandria database"}, "values": {"r²SCAN_gap_without_the_coupling_eV": 1.14, "r²SCAN_gap_with_the_coupling_eV": 1.06, "valence_top_at": "zone-boundary point k = (0, 0, 0.5)", "conduction_bottom_at": "zone-boundary point k = (1, 0, 0)", "valence_spin_splitting_meV": 0, "valence_spin_splitting_coefficient_α_eV_Å": 0, "conduction_spin_splitting_meV": 0, "conduction_spin_splitting_coefficient_α_eV_Å": 0}, "ground_state": {"method": "r²SCAN+rVV10", "program": "dft", "energy_above_hull_meV_per_atom": 103, "magnetic_order": "none"}, "notes_on_the_results": {"notes": ["Without the coupling, neither edge is a threefold level that lies clear of the other bands, so no split-off energy is given."]}, "run_times": {"this_property": ["r²SCAN single point, 2 runs (9 atoms): 5 s (36 k-points) and 14 s (180 k-points) on 4 vCPUs (AMD EPYC).", "r²SCAN single point with band energies, 3 runs (9 atoms, 36 k-points): from 8 s (bands at 22 k-points) to 22 s (bands at 103 k-points) on 4 vCPUs (AMD EPYC), summing to 40 s.", "r²SCAN+SOC single point with band energies (9 atoms, 36 k-points, with a search for the band edges over many further k-points): 8 s on 16 vCPUs (AMD EPYC).", "Together these used 6.1 vCPU-minutes."]}}